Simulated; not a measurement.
{"formula": "Y3Sc5S8", "space_group": "R-3m", "property": "electric field gradients and quadrupole couplings", "method": {"name": "r²SCAN", "program": "dft", "known_error": "In our tests on 74 crystals, 83 quadrupole couplings of various elements lay typically 10% from the measured ones, and within 25% four times in five, though small ones can be far off."}, "notes": ["The gradients are for atoms at rest. Vzz is the tensor's principal value of largest size. A coupling is the size of eQVzz/h, for the isotope's tabulated quadrupole moment Q (Stone, IAEA, INDC(NDS)-0833, 2021). A site's number counts its element's sites in the structure's order."], "caution": "Some of these results are doubtful; see the notes after them.", "structure": {"cell": {"a": 7.548, "c": 18.46}, "sites": [["Y", "9d", 0.5, 0, 0.5], ["Sc", "3a", 0, 0, 0], ["Sc", "3b", 0, 0, 0.5], ["Sc", "9e", 0.5, 0, 0], ["S", "6c", 0, 0, 0.2555], ["S", "18h", 0.163, 0.837, 0.587]], "relaxed_in": "r²SCAN", "starting_structure": "a calculated one from the Alexandria database"}, "values": {"sites": {"Y": {"Vzz_1e21_V_per_m2": -0.29, "asymmetry": 0.78}, "Sc1": {"Vzz_1e21_V_per_m2": -0.01}, "Sc2": {"Vzz_1e21_V_per_m2": -0.06, "asymmetry": 0.0, "Vzz_axis": "along c", "isotope": "45Sc", "quadrupole_coupling_size_MHz": 0.34, "highest_NQR_line_MHz": 0.073}, "Sc3": {"Vzz_1e21_V_per_m2": -0.1, "asymmetry": 0.62, "Vzz_axis": "at 42° to its shortest bond (to S)", "isotope": "45Sc", "quadrupole_coupling_size_MHz": 0.508, "highest_NQR_line_MHz": 0.104}, "S1": {"Vzz_1e21_V_per_m2": -0.13, "asymmetry": 0.0, "isotope": "33S", "quadrupole_coupling_size_MHz": 0.219, "highest_NQR_line_MHz": 0.109}, "S2": {"Vzz_1e21_V_per_m2": 1.19, "asymmetry": 0.11, "isotope": "33S", "quadrupole_coupling_size_MHz": 1.99, "highest_NQR_line_MHz": 0.997}}}, "ground_state": {"method": "r²SCAN", "program": "dft", "energy_above_hull_meV_per_atom": 28, "magnetic_order": "none"}, "notes_on_the_results": {"notes": ["At Sc1, a coarser mesh of k-points changes the gradient by 384%.", "At Sc3, a coarser mesh of k-points changes the gradient by 9%.", "At Y, S1 and S2, a coarser mesh of k-points may change the gradient by up to a quarter, or by 0.04 × 10²¹ V/m² where it is small.", "At Sc1 the asymmetry comes out as 0.00, with Vzz along c, and 45Sc's coupling and highest NQR line as 0.031 and 0.007 MHz. Only Vzz is given as a value, and it shows only that the gradient is near zero, since in a metal so small a one may be mostly the k-mesh's noise."]}, "run_times": {"this_property": ["r²SCAN single point with electric field gradients, 2 runs (16 atoms): 8 s (7×7×7 k-mesh) and 12 s (9×9×9 k-mesh) on 16 vCPUs (AMD EPYC)."]}}